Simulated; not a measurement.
{"defect": "a dangling bond on Si, backed by two O and one Si", "passivant": "H", "place": "1.4 Å into the amorphous SiO₂ from interface 1, Si(110) under SiO₂", "stack": "SiO₂ on Si(110)", "series": ["one dangling bond's passivants (at H123, a dangling bond on Si, backed by two O and one Si) in a stack of SiO₂ on Si(110), by the passivant", "H on the dangling bonds in a stack of SiO₂ on Si(110)", "H, at the dangling bond that H123 leaves in a stack of SiO₂ on Si(110), and in stacks of the same bonding, by the channel's share of Ge"], "model": "The clean cell has 231 atoms and is 10.9 × 11.5 Å in the plane. It repeats 19 Å of Si and 12 Å of amorphous SiO₂, with no vacuum. In the plane the Si has r²SCAN's lattice constant (a = 5.444 Å). The film is one small, fully bonded network of about 2.3 g/cm³, which stands in for the glass. The channel's atoms with one, two and three bonds to O number 10, 1 and 0 at interface 1, and 10, 0 and 0 at interface 2. The cell is one of 48 networks that were annealed by switching bonds under a model of springs, with six H atoms on chosen sorts of site. The learned potential PET-MAD relaxed the lowest, and r²SCAN chose among eight for a low energy, a clean gap, a small field in the channel and a usual density. The cell was aged until 47 anneals and pushes with PET-MAD proposed nothing that r²SCAN put 0.01 eV lower. r²SCAN then relaxed its atoms and its period. A real interface has many local structures, and this is only one.", "method": "Plane-wave PAW DFT in our DFT code, with waves that fade out about a cutoff of 510 eV and end at 561, the one k-point (¼, ¼, ¼) and 0.01 eV of Gaussian smearing. The meta-GGA r²SCAN and the screened hybrid HSE06 each relaxed all the atoms, at a fixed lattice. The learned potential PET-MAD, which knows no charge, relaxed 12 starts of the bare defect and 13 with the passivant, and proposed their forms. Rough neutral single points, and then the relaxed states' orbitals, suggested which charges could be stable with the Fermi level between about -1.6 and 2.7 eV on HSE06's scale below. No charge past ±4 was tried, nor past ±2 in a cell that differs from the clean one only by an O atom or an added H. r²SCAN relaxed the likeliest forms, and any that were built by rule, with the charge +1, 0 or −1 when bare and 0 with the passivant. In each charge that the passivated one held, it also relaxed any new form among the lowest two that another learned potential found from those forms and 32 or more distortions. HSE06 relaxed the lowest of them, and further starts. Each charge's lowest state was then solved again with a free spin and a search for lower electronic states. A charge counts only if it stays at the defect, and its periodic images are removed by this study's own solution of Komsa and Pasquarello's model for layered dielectrics. The single points are only of the charges that HSE06 holds. So small a cell can't show a shallow level. A layer's band edges are calculated apart, in the same functional on a k-mesh, and lined up by the potential at its inner atoms. They are the bulk material's, and lack a thin layer's confinement, though a monolayer's are those of the lone sheet. A crystal's have r²SCAN's shift from spin–orbit coupling, which nothing else has, and a glass's lie in the tails of its bands. No energy has vibrations or temperature.", "known_errors": "Against 10 measured activation energies of H₂'s reaction with dangling bonds and of the H's loss, with zero-point terms, HSE06 was 0.35 eV off on average (16% of their size). That missed our marks, but beat predicting no change between like cases. The others' mean misses were: HISS 0.36 eV (17%), r²SCAN 0.39 eV (18%). At the Si and Ge of a channel, its barriers counted from H₂ in the gas were on average 0.33 eV too low (21%), and its energies to free an H atom 0.48 eV too high (18%). Some of the measured barriers count from H₂ dissolved in the oxide, which could move that first error by 0.1 eV (6%) either way. Those are all in Si, SiGe, SiC or SiO₂, and no other material's, passivant's or step's energy was checked. r²SCAN's anharmonic X–H stretches were on average 2.6% from 12 measured ones, some of them on free surfaces. That failed our check, as it did no better between like cases than predicting no change. Against 10 measured levels of dangling bonds at Si and SiC under SiO₂, HSE06 was 0.58 eV off on average (28% of the gap). That failed our check, as it did no better between like cases than predicting no change. On Si its +1/0 levels were on average 0.31 eV too low (28%), and its 0/−1 levels 0.13 eV too high (12%). On SiC those of a C adatom over a second-layer C, which may not be the measured centre, were 2.01 eV too high (62%). Against 46 measured levels of main-group defects in bulk crystals, placed in the middle of such stacks' channels, HSE06 gave a value for 43, and was 0.13 eV off on average (7% of the gap). That missed our marks, but beat predicting no change between like cases. Against 24 measured levels of transition metals placed likewise, HSE06 was 0.18 eV off on average (13% of the gap). That passed our check. Against 9 measured levels in insulators, which are less surely assigned, HSE06 gave a value for 7, and was 0.54 eV off on average (8% of the insulator's calculated gap), mostly too low. That missed our marks, but beat predicting no change between like cases. Against 36 measured valence offsets at insulators, HSE06 was 0.73 eV off on average (36% of their size), mostly too low. That missed our marks, but beat predicting no change between like cases. HSE06's isotropic hyperfine couplings were a median of 22% from 9 measured ones. That missed our marks, but beat predicting no change between like cases. This stack's HSE06 barrier for holes from Si into amorphous SiO₂, as a mean over its interfaces, is 0.91 eV (20%) under the median of 4 laboratories' measurements. This stack's HSE06 barrier for electrons from the valence edge of Si into amorphous SiO₂, as a mean over its interfaces, is 0.33 eV (8%) under the median of 2 laboratories' measurements. A 4×4 k-mesh moved r²SCAN's formation energies of seven defects by up to 0.03 eV (about 1%) in a stack on Si that is 12 Å wide, and a Si vacancy's by 0.18 eV (about 5%) in one of 11 Å. The search for forms had one round unless the method says two, and it can miss a lower one, above all in a glass. After one round, a harder search put some charge over 0.1 eV lower in r²SCAN in 18 of 70 random defects, by 0.55 eV on average (19% of those formation energies) and up to 1.3. After two, a third round did so in 8 of 50 others, by 0.47 eV on average (23% of those formation energies) and up to 1.0. A state with fewer than two unpaired electrons had our DFT code's light search for lower electronic states, and its standard one lowered none of 180 such states. In 139 defects, VASP's r²SCAN levels on the same structures differed by 0.02 eV on average (0.8% of the first layer's HSE06 gap). In 73 cases drawn at random, a wider search from another seed found a passivated form over 0.1 eV lower in r²SCAN for 21, by up to 3.44 eV (74% of its binding energy). In 69 cases, VASP's r²SCAN binding energy on the same structures differed by 0.03 eV on average (0.5%).", "notes": ["The passivated site is the clean stack's own, which was built round this H.", "In each charge the search preferred forms in which the passivant stays as a cap on that atom. One with other bonds can be lower.", "The lone interstitial: In HSE06's charge +1 it brings the new bonds Si64–H232 and Si80–H232. In HSE06's charge −1 it brings the new bond Si80–H232.", "Bare: The defect may have further levels in its own layer's wider gap, since a charge whose orbital lies in the bands of Si can't be kept on it here.", "Bare: At a level outside the gap of Si, one of the two charges would in time give its carrier to those bands. It stays at the defect here, since this thin cell's gap is wider or its own atoms hold it.", "With the passivant: No other charge was run, as no form had an orbital at the defect that could take one in that range. This cell can't show a shallow level.", "With the passivant: The defect may have further levels in its own layer's wider gap, since a charge whose orbital lies in the bands of Si can't be kept on it here."], "conventions": "Edges, levels and orbitals count from each functional's own valence edge of Si, where that layer comes nearest to the bare defect, though a lone interstitial inside that layer counts from the edge at its own place. A built-in field makes that edge vary with depth, which moves any energy that changes the charge. A binding energy is what it takes to remove the passivant, and a reaction energy is negative where passivation gives energy off. An energy at an edge or at mid-gap has the Fermi level there in Si, and each defect in its lowest held charge. Atoms keep their numbers in the clean stack, added ones follow those, and z runs across the layers. Each near atom is at its periodic image nearest the defect, so a bond may cross the cell's edge. An IAO charge is an atom's charge in our DFT code's intrinsic atomic orbitals.", "band_edges_eV": {"HSE06": {"Si": {"valence": 0.0, "conduction": 1.13}, "amorphous SiO₂": {"valence": -3.53, "conduction": 3.94}}, "HISS": {"Si": {"valence": 0.0, "conduction": 1.41}, "amorphous SiO₂": {"valence": -4.02, "conduction": 4.53}}, "TASK": {"Si": {"valence": 0.0, "conduction": 1.0}, "amorphous SiO₂": {"valence": -3.3, "conduction": 5.2}}, "r²SCAN": {"Si": {"valence": 0.0, "conduction": 0.76}, "amorphous SiO₂": {"valence": -2.95, "conduction": 3.41}}, "G₀W₀ from HSE06, in the bulk crystal, on HSE06's scale, with no like correction to the defect's levels": {"known_error": "G₀W₀'s edges aren't shown to be better than the hybrids'. It has no vertex terms or vibrations, its gap of Si is 1.41 eV, or 26% over the 1.12 measured at room temperature, and a start from r²SCAN made seven crystals' gaps 6 to 15% narrower.", "Si": {"valence": -0.55, "conduction": 0.86}}}, "binding_energy_eV": {"against a free H atom": {"with both in charge 0": {"HSE06": 3.81, "HISS": 3.89, "r²SCAN": 3.83}, "at the valence edge": {"HSE06": 3.19, "HISS": 3.12, "r²SCAN": 3.54}, "at mid-gap": {"HSE06": 3.76, "HISS": 3.82, "r²SCAN": 3.83}, "at the conduction edge": {"HSE06": 3.81, "HISS": 3.89, "r²SCAN": 3.83}}, "against interstitial H, as found at one place 7.7 Å into the Si": {"at the valence edge, where HSE06 gives that the charge +1": {"HSE06": 1.8, "r²SCAN": 2.27}, "at mid-gap, where HSE06 gives that the charge +1": {"HSE06": 2.93, "r²SCAN": 2.94}, "at the conduction edge, where HSE06 gives that the charge −1": {"HSE06": 2.87, "r²SCAN": 2.94}}}, "reaction_energy_at_mid-gap_eV": {"exchanging atoms with H₂ molecules": {"HSE06": -1.49, "HISS": -1.56, "r²SCAN": -1.5}}, "effect on the gap of Si": {"bare, it has a deep level in the gap; with the passivant, it is neutral across the gap": ["HSE06", "HISS", "r²SCAN"]}, "lowest_held_charges_as_the_Fermi_level_rises_through_that_gap": {"bare": {"HSE06": ["+1", "0"], "HISS": ["+1", "0"], "TASK": ["+1", "0"], "r²SCAN": ["+1", "0"]}, "passivated": {"HSE06": ["0"], "HISS": ["0"], "r²SCAN": ["0"]}}, "charge_transition_levels_eV": {"bare": {"+1/0": {"HSE06": 0.62, "HISS": 0.77, "TASK": 0.24, "r²SCAN": 0.29}, "0/−1": {"HSE06": 1.54, "HISS": 1.91, "TASK": 1.44, "r²SCAN": 1.25}}, "passivated": "No deep level was found."}, "agreement_of_the_functionals": {"spread_of_the_binding_energy_at_mid-gap": "0.07 eV, or 2% of HSE06's binding energy", "all_give_the_reaction_with_the_elements_one_sign": true, "all_give_one_effect_on_the_gap": true}, "bare_at_mid-gap_in_HSE06": [{"charge": "+1", "net_spin_moment_mu_B": 0, "atoms": [{"atom": "Si122", "bonds_angstrom": {"O228": 1.576, "O189": 1.584, "Si113": 2.294}, "bond_angles_degrees": [116.7, 119.7, 123.3], "iao_charge": 1.4, "iao_charge_in_the_clean_stack": 1.2}], "largest_move_of_a_host_atom_angstrom": {"within 5 Å": 0.57, "beyond": 0.2}, "localised_orbitals": [{"eV": 1.14, "spin": "both", "filling": 0.0, "share_on_the_near_atoms": 0.68, "largest_shares": {"Si122": 0.33, "Si113": 0.08, "Si105": 0.06}}], "included_correction_for_periodic_images_eV": 0.07}], "passivated_in_HSE06": [{"charge": "0", "net_spin_moment_mu_B": 0, "atoms": [{"atom": "Si122", "bonds_angstrom": {"H123": 1.473, "O228": 1.619, "O189": 1.627, "Si113": 2.337}, "bond_angles_degrees": [104.3, 107.1, 107.1, 111.0, 112.7, 114.0], "iao_charge": 1.21, "iao_charge_in_the_clean_stack": 1.2}, {"atom": "H123", "bonds_angstrom": {"Si122": 1.473}, "iao_charge": -0.16, "iao_charge_in_the_clean_stack": -0.16}], "distances_across_the_defect_angstrom": {"Si122–H123": 1.47}, "largest_move_of_a_host_atom_angstrom": {"within 5 Å": 0.01, "beyond": 0.01}, "included_correction_for_periodic_images_eV": 0.0, "near_atoms_angstrom": {"H123": [-0.66, 0.01, 0.33], "Si122": [0.66, -0.01, -0.33], "O228": [1.43, 1.35, 0.12], "O189": [1.43, -1.36, 0.15], "Si113": [0.16, 0.03, -2.61], "O202": [-1.34, -1.77, 2.19], "O193": [-1.97, 2.18, -1.27], "O205": [-1.92, -2.42, -1.5], "Si157": [2.28, -2.6, -0.41], "Si154": [2.13, 2.74, -0.27], "Si118": [-1.1, 2.04, -2.66], "Si117": [-1.01, -1.99, -2.82], "O163": [-2.1, 0.93, 2.84], "Si130": [-2.42, -0.66, 2.67], "O175": [-3.54, -0.72, 1.48], "O226": [3.48, -2.02, -1.3], "O207": [-3.85, 1.77, 0.48], "O227": [3.5, 2.37, -1.07], "Si142": [-4.41, 0.25, 0.51]}}], "hydrogen's_vibrations_in_r²SCAN": {"charge": "0", "stretches_with_only_that_bond's_atoms_moving_per_cm": [{"bond": "Si122–H123", "length_angstrom": 1.475, "with_H": {"harmonic": 2256, "anharmonic_fundamental": 2190}, "with_D": {"harmonic": 1623, "anharmonic_fundamental": 1589}}], "harmonic_modes_of_its_H_with_all_other_atoms_held_per_cm": [756, 839, 2222], "their_zero_point_energy_eV": {"H": 0.237, "D": 0.167}}, "run_times": ["r²SCAN relaxation in our DFT code, 37 runs (230 to 232 atoms): 48 to 699 s each on 16 vCPUs (AMD EPYC, AMD EPYC 9755, AMD EPYC 9R45, Intel Xeon, Intel Xeon 6975P-C).", "search of the defect's forms with the learned potential PET-MAD, 4 runs (230 to 232 atoms): 171 to 484 s each on 16 vCPUs (AMD EPYC).", "r²SCAN single point with a search for lower states in our DFT code, 8 runs (230 to 232 atoms): 82 to 268 s each on 16 vCPUs (AMD EPYC, Intel Xeon, Intel Xeon 6975P-C).", "r²SCAN rough single points on the proposed forms in our DFT code, 7 runs (230 to 232 atoms): 41 to 199 s each on 16 vCPUs (AMD EPYC, Intel Xeon).", "HSE06 relaxation in our DFT code, 4 runs (230 to 231 atoms): 184 to 386 s each on 16 vCPUs (AMD EPYC).", "HSE06 single point with a search for lower states in our DFT code, 4 runs (231 to 232 atoms): 29 to 36 s each on one H100.", "HSE06 relaxation in our DFT code, 2 runs (230 to 231 atoms): 19 to 28 s each on one H200.", "HSE06 single point with a search for lower states in our DFT code, 4 runs (230 to 231 atoms): 28 to 47 s each on one H200.", "HISS single point with a search for lower states in our DFT code, 4 runs (230 to 231 atoms): 45 to 62 s each on one H200.", "HISS single point with a search for lower states in our DFT code (231 atoms): 59 s on one H100.", "TASK single point with a search for lower states in our DFT code, 4 runs (230 to 231 atoms): 85 to 161 s each on 16 vCPUs (AMD EPYC).", "relaxations with a learned potential, and not DFT, 7 runs (231 to 232 atoms): 5 to 13 s each on one shared H100.", "r²SCAN displacements of hydrogen in our DFT code (231 atoms): 208 s on 16 vCPUs (AMD EPYC).", "r²SCAN relaxation in our DFT code, 4 runs (232 atoms): 10 to 13 s each on one H100.", "HSE06 relaxation in our DFT code, 4 runs (232 atoms): 14 to 21 s each on one H100."]}